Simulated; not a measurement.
{"title": "Infrared bands before and after a step. Co-reactant's ligand exchange, on α-cristobalite SiO₂(101) with 4.9 single silanols per nm²: first Hf(NEtMe)₄ binds at O–H and loses NEtMe as HNEtMe; then H₂O replaces the grafted group's NEtMe with OH, releasing HNEtMe (twice); and in this step H₂O replaces the grafted group's NEtMe with OH, releasing HNEtMe", "sort": "co-reactant's ligand exchange", "process": "Steps of this sort occur in a co-reactant's half-cycle of atomic layer deposition. These molecules and this surface are one of many combinations that were calculated for comparison, and need not be a working process.", "equation": "O–Hf(NEtMe)(OH)₂* + H₂O → O–Hf(OH)₃* + HNEtMe", "notation": "A star marks what is bound to the surface. The atoms before a grafted atom count the surface's hydrogens that its ligands have taken, and it may be bonded to more. NEtMe is ethylmethylamido.", "surface": "α-cristobalite SiO₂(101) with 4.9 single silanols per nm², carrying the product of O–H* + Hf(NEtMe)₄ → O–Hf(NEtMe)₃* + HNEtMe, and then of O–Hf(NEtMe)₃* + H₂O → O–Hf(NEtMe)₂(OH)* + HNEtMe, and then of O–Hf(NEtMe)₂(OH)* + H₂O → O–Hf(NEtMe)(OH)₂* + HNEtMe. Its Hf atom is bonded to one O and one OH of the face's own", "molecules": ["Hf(NEtMe)₄, tetrakis(ethylmethylamido)hafnium (TEMAH)", "H₂O, water", "HNEtMe, ethylmethylamine"], "series": [{"series": "on α-cristobalite SiO₂(101) with 4.9 single silanols per nm²: first M(NEtMe)₄ binds at O–H and loses NEtMe as HNEtMe; then H₂O replaces the grafted group's NEtMe with OH, releasing HNEtMe (twice); and in this step H₂O replaces the grafted group's NEtMe with OH, releasing HNEtMe", "what_changes": "the central atom M", "here": "Hf"}, {"series": "on α-cristobalite SiO₂(101) with 4.9 single silanols per nm²: first HfL₄ binds at O–H and loses L as HL; then H₂O replaces the grafted group's L with OH, releasing HL (twice); and in this step H₂O replaces the grafted group's L with OH, releasing HL", "what_changes": "the ligand L", "here": "NEtMe"}, {"series": "on α-cristobalite SiO₂(101) with 4.9 single silanols per nm²: H₂O replaces one NEtMe of grafted Hf(NEtMe)₄ after another", "what_changes": "the number of ligands already replaced", "here": 2}], "method": {"structures": "The slab was cut from the bulk crystal, with two sheets of tetrahedra. Its lowest layers are held at the bulk's places, and their cut bonds are capped with H. Its top was annealed with the learned potential PET-MAD-S 1.6, and r²SCAN+rVV10 then chose among several forms. The cell has r²SCAN+rVV10's own lattice constants. A learned potential (or in a few steps a rule) proposed the step's product, and r²SCAN+rVV10 in our DFT code relaxed it and the surface before the step. Lower forms may exist. The periodic cell is 12.86 by 12.86 Å at 99°, with about 10 Å of vacuum along z. For this record each method relaxed all but the 40 held atoms again, in that same cell, by our quasi-Newton optimiser on VASP's forces, to 0.015 eV/Å unless a doubt says otherwise.", "dft": "Plane-wave PAW DFT in VASP 6.6.1, with a cutoff of 520 eV, the Γ point alone, Gaussian smearing of 0.01 eV, a dipole correction, and no spin unless a note says so. A value is r²SCAN+rVV10's unless it names another method.", "vibrations": "Each method's force constants are from central differences of its forces, at ±0.03 Å, or ±0.015 Å for an H on C, N, O, F or another H. Only the atoms whose positions are listed move: the added and the reacting groups, some other groups whose bond to H the step stretches, shortens or turns, and some of the atoms that hold them. The others are held in place, and atoms that a translation of the slab relates share their constants.", "bands": "A band gathers nearby modes with one assignment, and gives their summed intensity and their mean wavenumber, weighted by the intensities of r²SCAN+rVV10's modes. Another method's modes, and those with every moving H replaced by D, are matched by overlap, and left out where that is poor. Modes under 300 cm⁻¹ aren't given, nor the slab's own, nor most that are dark because like groups move out of phase. A band's coupling is the kinetic energy that the held neighbours would have as free masses, as a share of its own. It's stated from 4%, where the band is less sure, and the band is left out from 8%, or from 30% for a ligand's own motion. Some that are given still lie among the slab's own phonons, and would mix with them.", "assignments": "Our code makes the assignments, by each bond's share of the potential energy and the bends' kinetic energies. Shares are rough for bends, and for bonds in a ring or a bridge, so a name with a share under half is unsure too. “On” lists a group's bonded neighbours, and a dash says nothing of a bond's order. Symmetric and antisymmetric compare a bridge's bonds to like atoms, and otherwise the like bonds of the atom that is named first. A skeletal bend changes the directions of the named atom's bonds to heavy atoms. Its share is scaled down above 1100 cm⁻¹, where such motion is mostly recoil. A force constant is the Cartesian one between the bond's two atoms, along the bond, and not a valence one.", "intensities": "An intensity is the usual double-harmonic one, per mole of cells, for only the named directions of the field. The normal one is from the slope of the whole cell's dipole, so it includes the slab's screening, and is that for a field in the vacuum. That slope is found from the forces in fields of ±0.1 V/Å in PBEsol, and otherwise from the displacements. The in-plane one sums both directions, from PBEsol's Born charges by perturbation theory, with no dipole correction. These are rough on so few k-points, and what their sum misses zero by is taken off the slab's own heavy atoms. ", "anharmonicity": "“With anharmonicity” is an estimate for stretches of H, which takes each bond as a Morse oscillator whose exponent is from DFT's forces at ±0.06 Å, with one exponent for all of a carbon's H. It's rough for hydrogen-bonded groups."}, "known_errors": ["Against 27 measured bands of groups on oxides and nitrides, mostly as powders or films, r²SCAN+rVV10's wavenumbers (with anharmonicity for stretches of H, and otherwise harmonic) are a median 1.5% off, or 27 cm⁻¹, with 11 too high. 25 are within 6%, and the worst is 9% off. Of 24 differences of 20 cm⁻¹ or more between like bands, 19 have the right sign, and their median error is 60%. 2 more measured bands couldn't be matched with a calculated one. 1 hadn't finished, and couldn't turn the verdict. That missed our marks, which were a median of 2.5%, nine in ten within 6%, four signs in five, and differences to 50%.", "Intensities weren't checked on surfaces. In 21 measured bands of 8 small gases, r²SCAN+rVV10's are a median 18% off, and lie between 0.7 and 1.6 times the measured ones, which are themselves unsure by 10 to 20%.", "On 10 structures, letting one more shell of atoms move moved the bands above 1200 cm⁻¹ by a median of under 0.1% (at most 0.9%), and moved or split the lower ones by a median 0.7% (at most 7.4%). The former's intensities of over 10 km/mol changed by a median of under 1% (at most 87%).", "On 10 structures, a cutoff of 800 eV with finer grids (or on a metal a finer k-mesh and semicore shells) moved the bands above 1200 cm⁻¹ by a median 0.4% (at most 0.9%), and moved or split the lower ones by a median 0.2% (at most 2.1%). The former's intensities of over 10 km/mol changed by a median 3% (at most 25%).", "Wavenumbers are unscaled, and are for this one structure at rest, with its periodic images moving in phase. Overtones, Fermi resonances, line widths, temperature, other conformers and sites, and coupling to groups that are held are all left out."], "before_the_step": {"moving_atoms": "HfSi₂C₃H₁₁NO₄", "modes_given": "33 of 66", "bands": [{"assignment": "O–H stretch of OH on Hf", "at": "O124 O126", "modes": 2, "harmonic_per_cm": {"r²SCAN+rVV10": 3843, "rev-vdW-DF2": 3718, "PBEsol": 3738}, "range_per_cm": [3818, 3852], "by_field_per_cm": {"normal": 3819, "in_plane": 3845}, "with_anharmonicity_per_cm": 3657, "harmonic_with_D_per_cm": 2799, "bond_Å": {"r²SCAN+rVV10": 0.96, "rev-vdW-DF2": 0.97, "PBEsol": 0.971}, "force_constant_eV_per_Å2": 50.6}, {"assignment": "O–H stretch of OH on Hf and Si", "at": "O103", "modes": 1, "harmonic_per_cm": {"r²SCAN+rVV10": 3711, "rev-vdW-DF2": 3593, "PBEsol": 3537}, "with_anharmonicity_per_cm": 3521, "harmonic_with_D_per_cm": 2702, "bond_Å": {"r²SCAN+rVV10": 0.968, "rev-vdW-DF2": 0.978, "PBEsol": 0.982}, "force_constant_eV_per_Å2": 46.8}, {"assignment": "antisymmetric C–H stretch of CH₃ on C", "at": "C112", "modes": 2, "harmonic_per_cm": {"r²SCAN+rVV10": 3095, "rev-vdW-DF2": 3012, "PBEsol": 3034}, "range_per_cm": [3091, 3101], "by_field_per_cm": {"normal": 3091, "in_plane": 3100}, "with_anharmonicity_per_cm": 2967, "harmonic_with_D_per_cm": 2292, "normal_intensity_km_per_mol": {"r²SCAN+rVV10": 29, "rev-vdW-DF2": 26, "PBEsol": 18}, "in_plane_intensity_km_per_mol": {"PBEsol": 24}, "bond_Å": {"r²SCAN+rVV10": 1.093, "rev-vdW-DF2": 1.102, "PBEsol": 1.103}, "force_constant_eV_per_Å2": 29.8}, {"assignment": "C–H stretch of CH₂ on C and N", "at": "C113", "modes": 1, "harmonic_per_cm": {"r²SCAN+rVV10": 3047, "rev-vdW-DF2": 2966, "PBEsol": 2978}, "with_anharmonicity_per_cm": 2916, "harmonic_with_D_per_cm": 2254, "normal_intensity_km_per_mol": {"r²SCAN+rVV10": 0.7, "rev-vdW-DF2": 0.8, "PBEsol": 0.0}, "in_plane_intensity_km_per_mol": {"PBEsol": 11}, "bond_Å": {"r²SCAN+rVV10": 1.094, "rev-vdW-DF2": 1.103, "PBEsol": 1.105}, "force_constant_eV_per_Å2": 29.2}, {"assignment": "antisymmetric C–H stretch of CH₃ on N", "at": "C115", "share_percent": 78, "mixed_with": "symmetric C–H stretch of CH₃ on C (22%)", "modes": 2, "harmonic_per_cm": {"r²SCAN+rVV10": 3030, "rev-vdW-DF2": 2951, "PBEsol": 2965}, "range_per_cm": [3013, 3037], "by_field_per_cm": {"normal": 3025, "in_plane": 3037}, "with_anharmonicity_per_cm": 2900, "harmonic_with_D_per_cm": 2246, "normal_intensity_km_per_mol": {"r²SCAN+rVV10": 19, "rev-vdW-DF2": 21, "PBEsol": 17}, "in_plane_intensity_km_per_mol": {"PBEsol": 23}, "bond_Å": {"r²SCAN+rVV10": 1.098, "rev-vdW-DF2": 1.106, "PBEsol": 1.108}, "force_constant_eV_per_Å2": 28.4}, {"assignment": "symmetric C–H stretch of CH₃ on C", "at": "C112", "share_percent": 56, "mixed_with": "antisymmetric C–H stretch of CH₃ on N (44%)", "modes": 1, "harmonic_per_cm": {"r²SCAN+rVV10": 3018, "rev-vdW-DF2": 2941, "PBEsol": 2954}, "with_anharmonicity_per_cm": 2889, "normal_intensity_km_per_mol": {"r²SCAN+rVV10": 5.4, "rev-vdW-DF2": 0.1, "PBEsol": 0.5}, "in_plane_intensity_km_per_mol": {"PBEsol": 24}, "bond_Å": {"r²SCAN+rVV10": 1.093, "rev-vdW-DF2": 1.102, "PBEsol": 1.103}, "force_constant_eV_per_Å2": 29.8}, {"assignment": "C–H stretch of CH₂ on C and N", "at": "C113", "modes": 1, "harmonic_per_cm": {"r²SCAN+rVV10": 2953, "rev-vdW-DF2": 2872, "PBEsol": 2871}, "with_anharmonicity_per_cm": 2822, "harmonic_with_D_per_cm": 2154, "normal_intensity_km_per_mol": {"r²SCAN+rVV10": 80, "rev-vdW-DF2": 37, "PBEsol": 74}, "in_plane_intensity_km_per_mol": {"PBEsol": 8.8}, "bond_Å": {"r²SCAN+rVV10": 1.101, "rev-vdW-DF2": 1.11, "PBEsol": 1.113}, "force_constant_eV_per_Å2": 27.3}, {"assignment": "symmetric C–H stretch of CH₃ on N", "at": "C115", "modes": 1, "harmonic_per_cm": {"r²SCAN+rVV10": 2950, "rev-vdW-DF2": 2874, "PBEsol": 2874}, "with_anharmonicity_per_cm": 2820, "harmonic_with_D_per_cm": 2118, "normal_intensity_km_per_mol": {"r²SCAN+rVV10": 0.6, "rev-vdW-DF2": 42, "PBEsol": 4.5}, "in_plane_intensity_km_per_mol": {"PBEsol": 53}, "bond_Å": {"r²SCAN+rVV10": 1.099, "rev-vdW-DF2": 1.108, "PBEsol": 1.111}, "force_constant_eV_per_Å2": 27.9}, {"assignment": "antisymmetric deformation of CH₃ on N", "at": "C115", "modes": 1, "harmonic_per_cm": {"r²SCAN+rVV10": 1500, "rev-vdW-DF2": 1455, "PBEsol": 1438}, "harmonic_with_D_per_cm": 1076, "normal_intensity_km_per_mol": {"r²SCAN+rVV10": 5.6, "rev-vdW-DF2": 5.1, "PBEsol": 7.3}, "in_plane_intensity_km_per_mol": {"PBEsol": 7.3}}, {"assignment": "antisymmetric deformation of CH₃ on C", "at": "C112", "share_percent": 65, "mixed_with": "scissor of CH₂ on C and N (22%)", "modes": 2, "harmonic_per_cm": {"r²SCAN+rVV10": 1484, "rev-vdW-DF2": 1440, "PBEsol": 1417}, "range_per_cm": [1481, 1493], "harmonic_with_D_per_cm": 1077, "normal_intensity_km_per_mol": {"r²SCAN+rVV10": 1.1, "rev-vdW-DF2": 1.2, "PBEsol": 2.7}, "in_plane_intensity_km_per_mol": {"PBEsol": 7.9}}, {"assignment": "scissor of CH₂ on C and N", "at": "C113", "share_percent": 52, "mixed_with": "antisymmetric deformation of CH₃ on C (44%)", "modes": 1, "harmonic_per_cm": {"r²SCAN+rVV10": 1470, "rev-vdW-DF2": 1427, "PBEsol": 1402}, "harmonic_with_D_per_cm": 1060, "normal_intensity_km_per_mol": {"r²SCAN+rVV10": 0.7, "rev-vdW-DF2": 0.7, "PBEsol": 0.9}, "in_plane_intensity_km_per_mol": {"PBEsol": 2.9}}, {"assignment": "antisymmetric deformation of CH₃ on N", "at": "C115", "modes": 1, "harmonic_per_cm": {"r²SCAN+rVV10": 1460, "rev-vdW-DF2": 1417, "PBEsol": 1391}, "harmonic_with_D_per_cm": 1049, "normal_intensity_km_per_mol": {"r²SCAN+rVV10": 2.0, "rev-vdW-DF2": 2.2, "PBEsol": 1.8}, "in_plane_intensity_km_per_mol": {"PBEsol": 5.9}}, {"assignment": "umbrella of CH₃ on N", "at": "C115", "modes": 1, "harmonic_per_cm": {"r²SCAN+rVV10": 1444, "rev-vdW-DF2": 1405, "PBEsol": 1381}, "normal_intensity_km_per_mol": {"r²SCAN+rVV10": 3.5, "rev-vdW-DF2": 2.9, "PBEsol": 4.8}, "in_plane_intensity_km_per_mol": {"PBEsol": 1.3}}, {"assignment": "umbrella of CH₃ on C", "at": "C112", "modes": 1, "harmonic_per_cm": {"r²SCAN+rVV10": 1386, "rev-vdW-DF2": 1350, "PBEsol": 1329}, "normal_intensity_km_per_mol": {"r²SCAN+rVV10": 0.1, "rev-vdW-DF2": 0.0, "PBEsol": 4.0}, "in_plane_intensity_km_per_mol": {"PBEsol": 21}}, {"assignment": "wag of CH₂ on C and N", "at": "C113", "share_percent": 67, "modes": 1, "harmonic_per_cm": {"r²SCAN+rVV10": 1370, "rev-vdW-DF2": 1332, "PBEsol": 1315}, "normal_intensity_km_per_mol": {"r²SCAN+rVV10": 4.5, "rev-vdW-DF2": 4.4, "PBEsol": 5.7}, "in_plane_intensity_km_per_mol": {"PBEsol": 2.7}}, {"assignment": "twist of CH₂ on C and N", "at": "C113", "share_percent": 57, "modes": 1, "harmonic_per_cm": {"r²SCAN+rVV10": 1339, "rev-vdW-DF2": 1296, "PBEsol": 1283}, "normal_intensity_km_per_mol": {"r²SCAN+rVV10": 2.6, "rev-vdW-DF2": 2.7, "PBEsol": 1.3}, "in_plane_intensity_km_per_mol": {"PBEsol": 7.7}}, {"assignment": "rock of CH₃ on N", "at": "C115", "share_percent": 32, "mixed_with": "rock of CH₃ on C (20%)", "modes": 1, "harmonic_per_cm": {"r²SCAN+rVV10": 1243, "rev-vdW-DF2": 1205, "PBEsol": 1199}, "normal_intensity_km_per_mol": {"r²SCAN+rVV10": 13, "rev-vdW-DF2": 13, "PBEsol": 26}, "in_plane_intensity_km_per_mol": {"PBEsol": 14}}, {"assignment": "N–C stretch of CH₂ on C and N", "at": "C113", "share_percent": 36, "mixed_with": "N–C stretch of CH₃ on N (25%)", "modes": 1, "harmonic_per_cm": {"r²SCAN+rVV10": 1168, "rev-vdW-DF2": 1141, "PBEsol": 1161}, "bond_Å": {"r²SCAN+rVV10": 1.457, "rev-vdW-DF2": 1.462, "PBEsol": 1.453}, "force_constant_eV_per_Å2": 18.8}, {"assignment": "rock of CH₃ on N", "at": "C115", "share_percent": 49, "mixed_with": "rock of CH₃ on C (22%)", "modes": 2, "harmonic_per_cm": {"r²SCAN+rVV10": 1107, "rev-vdW-DF2": 1073, "PBEsol": 1063}, "range_per_cm": [1100, 1120]}, {"assignment": "C–C stretch of CH₃ on C", "at": "C112", "share_percent": 30, "mixed_with": "rock of CH₃ on C (23%)", "modes": 1, "harmonic_per_cm": {"r²SCAN+rVV10": 1072, "rev-vdW-DF2": 1043, "PBEsol": 1046}, "normal_intensity_km_per_mol": {"r²SCAN+rVV10": 0.0, "rev-vdW-DF2": 0.0, "PBEsol": 0.6}, "bond_Å": {"r²SCAN+rVV10": 1.526, "rev-vdW-DF2": 1.531, "PBEsol": 1.524}, "force_constant_eV_per_Å2": 17.5}, {"assignment": "Si–O stretch of O on Hf and Si", "at": "O98", "share_percent": 58, "mixed_with": "Hf–O stretch of O on Hf and Si (19%)", "modes": 1, "harmonic_per_cm": {"r²SCAN+rVV10": 1057, "rev-vdW-DF2": 1024, "PBEsol": 1027}, "harmonic_with_D_per_cm": 1053, "bond_Å": {"r²SCAN+rVV10": 1.602, "rev-vdW-DF2": 1.615, "PBEsol": 1.615}, "force_constant_eV_per_Å2": 27.5}, {"assignment": "N–C stretch of CH₃ on N", "at": "C115", "share_percent": 41, "mixed_with": "C–C stretch of CH₃ on C (23%)", "modes": 1, "harmonic_per_cm": {"r²SCAN+rVV10": 992, "rev-vdW-DF2": 969, "PBEsol": 984}, "bond_Å": {"r²SCAN+rVV10": 1.457, "rev-vdW-DF2": 1.462, "PBEsol": 1.452}, "force_constant_eV_per_Å2": 19.3}, {"assignment": "bend of OH on Hf and Si", "at": "O103", "modes": 1, "harmonic_per_cm": {"r²SCAN+rVV10": 983, "rev-vdW-DF2": 954, "PBEsol": 933}, "harmonic_with_D_per_cm": 773}, {"assignment": "C–C stretch of CH₃ on C", "at": "C112", "share_percent": 35, "mixed_with": "N–C stretch of CH₂ on C and N (17%); rock of CH₃ on C (15%)", "modes": 1, "harmonic_per_cm": {"r²SCAN+rVV10": 905, "rev-vdW-DF2": 879, "PBEsol": 886}, "harmonic_with_D_per_cm": 743, "bond_Å": {"r²SCAN+rVV10": 1.526, "rev-vdW-DF2": 1.531, "PBEsol": 1.524}, "force_constant_eV_per_Å2": 17.5}, {"assignment": "Si–O stretch of OH on Hf and Si", "at": "O103", "modes": 1, "harmonic_per_cm": {"r²SCAN+rVV10": 861, "rev-vdW-DF2": 829, "PBEsol": 838}, "harmonic_with_D_per_cm": 863, "bond_Å": {"r²SCAN+rVV10": 1.662, "rev-vdW-DF2": 1.675, "PBEsol": 1.672}, "force_constant_eV_per_Å2": 20.9}, {"assignment": "rock of CH₂ on C and N", "at": "C113", "share_percent": 46, "mixed_with": "rock of CH₃ on C (45%)", "modes": 1, "harmonic_per_cm": {"r²SCAN+rVV10": 796, "rev-vdW-DF2": 773, "PBEsol": 762}, "harmonic_with_D_per_cm": 589}, {"assignment": "Hf–N stretch of N on two C and Hf", "at": "N114", "share_percent": 31, "mixed_with": "rock of CH₃ on C (17%)", "coupling_percent": 4, "modes": 1, "harmonic_per_cm": {"r²SCAN+rVV10": 572, "rev-vdW-DF2": 557, "PBEsol": 565}, "harmonic_with_D_per_cm": 503, "bond_Å": {"r²SCAN+rVV10": 2.006, "rev-vdW-DF2": 2.016, "PBEsol": 2.009}, "force_constant_eV_per_Å2": 19.7}, {"assignment": "skeletal bend at N on two C and Hf", "at": "N114", "share_percent": 41, "mixed_with": "skeletal bend at Hf on N and four O (23%)", "modes": 1, "harmonic_per_cm": {"r²SCAN+rVV10": 436, "rev-vdW-DF2": 424, "PBEsol": 408}, "harmonic_with_D_per_cm": 388}], "strongest_left_out_for_their_coupling": ["bend of OH on Hf", "Hf–O stretch of OH on Hf", "bend of OH on Hf and Si", "torsion of OH on Hf", "Hf–O stretch of OH on Hf and Si", "skeletal bend at Hf on N and four O"], "agreement": "rev-vdW-DF2's wavenumbers lie a mean 2.8% below r²SCAN+rVV10's, and it agrees on the order of 70 of 70 pairs of bands 20 to 200 cm⁻¹ apart. PBEsol's wavenumbers lie a mean 3.3% below r²SCAN+rVV10's, and it agrees on the order of 70 of 70 pairs of bands 20 to 200 cm⁻¹ apart.", "positions_Å": "Si74 1.25 10.59 11.07; Si81 5.08 12.32 11.46; O98 1.48 11.19 12.54; O103 4.77 11.67 12.96; H107 5.28 10.89 13.23; Hf111 2.66 11.42 14.08; C112 -0.30 12.85 16.39; C113 1.00 12.10 16.67; N114 1.38 11.18 15.61; C115 0.58 9.97 15.57; H116 -1.14 12.17 16.25; H117 -0.19 13.45 15.48; H118 -0.54 13.52 17.21; H119 1.81 12.83 16.80; H120 0.92 11.55 17.62; H121 0.90 9.31 14.75; H122 -0.48 10.17 15.41; H123 0.68 9.39 16.50; O124 2.94 13.37 14.33; H125 3.73 13.92 14.36; O126 3.75 9.72 14.30; H128 3.57 9.13 15.03"}, "after_the_step": {"moving_atoms": "HfSi₂H₄O₅", "modes_given": "11 of 36", "bands": [{"assignment": "O–H stretch of OH on Hf", "at": "O129", "modes": 1, "harmonic_per_cm": {"r²SCAN+rVV10": 3927, "rev-vdW-DF2": 3803, "PBEsol": 3825}, "with_anharmonicity_per_cm": 3742, "harmonic_with_D_per_cm": 2863, "bond_Å": {"r²SCAN+rVV10": 0.954, "rev-vdW-DF2": 0.964, "PBEsol": 0.964}, "force_constant_eV_per_Å2": 53.3}, {"assignment": "O–H stretch of OH on Hf", "at": "O124", "modes": 1, "harmonic_per_cm": {"r²SCAN+rVV10": 3854, "rev-vdW-DF2": 3727, "PBEsol": 3751}, "with_anharmonicity_per_cm": 3668, "harmonic_with_D_per_cm": 2807, "normal_intensity_km_per_mol": {"r²SCAN+rVV10": 0.6, "rev-vdW-DF2": 1.0, "PBEsol": 1.3}, "bond_Å": {"r²SCAN+rVV10": 0.959, "rev-vdW-DF2": 0.969, "PBEsol": 0.969}, "force_constant_eV_per_Å2": 51.2}, {"assignment": "O–H stretch of OH on Hf", "at": "O126", "modes": 1, "harmonic_per_cm": {"r²SCAN+rVV10": 3807, "rev-vdW-DF2": 3683, "PBEsol": 3707}, "with_anharmonicity_per_cm": 3623, "harmonic_with_D_per_cm": 2771, "bond_Å": {"r²SCAN+rVV10": 0.962, "rev-vdW-DF2": 0.973, "PBEsol": 0.973}, "force_constant_eV_per_Å2": 49.6}, {"assignment": "O–H stretch of OH on Hf and Si", "at": "O103", "modes": 1, "harmonic_per_cm": {"r²SCAN+rVV10": 3692, "rev-vdW-DF2": 3574, "PBEsol": 3543}, "with_anharmonicity_per_cm": 3502, "harmonic_with_D_per_cm": 2688, "bond_Å": {"r²SCAN+rVV10": 0.969, "rev-vdW-DF2": 0.979, "PBEsol": 0.982}, "force_constant_eV_per_Å2": 46.3}, {"assignment": "Si–O stretch of O on Hf and Si", "at": "O98", "share_percent": 53, "mixed_with": "Hf–O stretch of O on Hf and Si (19%)", "modes": 1, "harmonic_per_cm": {"r²SCAN+rVV10": 1050, "rev-vdW-DF2": 1016, "PBEsol": 1025}, "harmonic_with_D_per_cm": 1046, "bond_Å": {"r²SCAN+rVV10": 1.608, "rev-vdW-DF2": 1.621, "PBEsol": 1.619}, "force_constant_eV_per_Å2": 26.6}, {"assignment": "bend of OH on Hf and Si", "at": "O103", "share_percent": 77, "modes": 1, "harmonic_per_cm": {"r²SCAN+rVV10": 1009, "rev-vdW-DF2": 976, "PBEsol": 955}}, {"assignment": "Si–O stretch of OH on Hf and Si", "at": "O103", "modes": 1, "harmonic_per_cm": {"r²SCAN+rVV10": 852, "rev-vdW-DF2": 819, "PBEsol": 829}, "harmonic_with_D_per_cm": 859, "bond_Å": {"r²SCAN+rVV10": 1.668, "rev-vdW-DF2": 1.682, "PBEsol": 1.679}, "force_constant_eV_per_Å2": 19.9}, {"assignment": "bend of OH on Hf", "at": "O126", "coupling_percent": 11, "modes": 1, "harmonic_per_cm": {"r²SCAN+rVV10": 745, "rev-vdW-DF2": 738, "PBEsol": 748}}, {"assignment": "Hf–O stretch of OH on Hf", "at": "O129", "modes": 1, "harmonic_per_cm": {"r²SCAN+rVV10": 698, "rev-vdW-DF2": 681, "PBEsol": 693}, "harmonic_with_D_per_cm": 678, "bond_Å": {"r²SCAN+rVV10": 1.919, "rev-vdW-DF2": 1.928, "PBEsol": 1.918}, "force_constant_eV_per_Å2": 24.9}, {"assignment": "bend of OH on Hf", "at": "O124", "share_percent": 74, "coupling_percent": 12, "modes": 1, "harmonic_per_cm": {"r²SCAN+rVV10": 627, "rev-vdW-DF2": 626, "PBEsol": 644}, "harmonic_with_D_per_cm": 461, "normal_intensity_km_per_mol": {"r²SCAN+rVV10": 0.8, "rev-vdW-DF2": 0.4, "PBEsol": 0.9}}, {"assignment": "torsion of OH on Hf", "at": "O126", "coupling_percent": 18, "modes": 1, "harmonic_per_cm": {"r²SCAN+rVV10": 453, "rev-vdW-DF2": 439, "PBEsol": 439}, "harmonic_with_D_per_cm": 347}], "strongest_left_out_for_their_coupling": ["antisymmetric Hf–O stretch of OH on Hf", "Hf–O stretch of OH on Hf", "torsion of OH on Hf", "bend of OH on Hf and Si", "skeletal bend at Hf on five O", "Hf–O stretch of O on Hf and Si"], "agreement": "rev-vdW-DF2's wavenumbers lie a mean 2.7% below r²SCAN+rVV10's, and it agrees on the order of 14 of 14 pairs of bands 20 to 200 cm⁻¹ apart. PBEsol's wavenumbers lie a mean 2.1% below r²SCAN+rVV10's, and it agrees on the order of 14 of 14 pairs of bands 20 to 200 cm⁻¹ apart.", "positions_Å": "Si74 1.25 10.60 11.10; Si81 5.08 12.34 11.45; O98 1.51 11.19 12.57; O103 4.75 11.67 12.94; H107 5.29 10.90 13.21; Hf111 2.72 11.39 14.08; O124 2.93 13.36 14.25; H125 3.70 13.93 14.28; O126 3.86 9.73 14.28; H128 3.62 9.13 15.00; O129 1.65 11.03 15.63; H131 1.06 11.34 16.31"}, "difference_spectrum": {"about": "r²SCAN+rVV10's harmonic spectrum of the moving groups alone, after the step less before, for a field along the normal, with Gaussian lines 20 cm⁻¹ wide at half height. These are its largest peaks above 950 cm⁻¹ that come from the bands given, each as the km/mol of one line of the same height. A band that only shifts makes a loss beside a gain, though one of the two can be too low or too weak to be listed. Gases aren't included. Nor are any groups that were held, whose intensities can change by as much or more, as an adsorbate screens or turns them.", "peaks": [{"per_cm": 3927, "mostly": "O–H stretch of OH on Hf"}, {"per_cm": 3804, "mostly": "O–H stretch of OH on Hf"}, {"per_cm": 3691, "mostly": "O–H stretch of OH on Hf and Si"}, {"per_cm": 3091, "loss": 29, "mostly": "antisymmetric C–H stretch of CH₃ on C"}, {"per_cm": 3035, "mostly": "antisymmetric C–H stretch of CH₃ on N"}, {"per_cm": 3015, "mostly": "antisymmetric C–H stretch of CH₃ on N"}, {"per_cm": 2953, "loss": 81, "mostly": "C–H stretch of CH₂ on C and N"}, {"per_cm": 1243, "mostly": "rock of CH₃ on N"}, {"per_cm": 1168, "mostly": "N–C stretch of CH₂ on C and N"}, {"per_cm": 1063, "mostly": "Si–O stretch of O on Hf and Si"}, {"per_cm": 1045, "mostly": "Si–O stretch of O on Hf and Si"}, {"per_cm": 990, "mostly": "N–C stretch of CH₃ on N"}], "held_groups": "By PBEsol's forces in fields of ±0.1 V/Å, and with each bond as a local mode, the held bonds' stretches' summed normal intensity goes from 606 to 538 km/mol for 6 O–H."}, "run_times": ["r²SCAN+rVV10 relaxation in VASP, after a rough warm-up in PBEsol, 2 runs (118 to 128 atoms): 798 to 1,408 s each on 32 vCPUs (AMD EPYC).", "r²SCAN+rVV10 force constants and dipole derivatives by finite differences in VASP, after a rough warm-up in PBEsol, 12 runs (118 to 128 atoms): 1,673 to 7,999 s each on 32 vCPUs (AMD EPYC, Intel Xeon).", "rev-vdW-DF2 relaxation in VASP, after a rough warm-up in PBEsol, 2 runs (118 to 128 atoms): 1,942 to 2,082 s each on 16 vCPUs (AMD EPYC).", "rev-vdW-DF2 force constants and dipole derivatives by finite differences in VASP, after a rough warm-up in PBEsol, 9 runs (118 to 128 atoms): 1,148 to 8,467 s each on 16 vCPUs (AMD EPYC, Intel Xeon).", "PBEsol relaxation in VASP, after a rough warm-up in PBEsol, 2 runs (118 to 128 atoms): 903 to 2,149 s each on 16 vCPUs (AMD EPYC).", "PBEsol force constants and dipole derivatives by finite differences in VASP, after a rough warm-up in PBEsol, 9 runs (118 to 128 atoms): 609 to 5,514 s each on 16 vCPUs (AMD EPYC).", "PBEsol Born charges by perturbation theory in VASP, after a rough warm-up in PBEsol, 2 runs (118 to 128 atoms): 6,638 to 9,624 s each on 16 vCPUs (AMD EPYC).", "PBEsol forces in two fields along the normal in VASP, after a rough warm-up in PBEsol, 2 runs (118 to 128 atoms): 403 to 447 s each on 16 vCPUs (AMD EPYC)."]}